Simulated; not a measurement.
{"formula": "KMgVF6", "space_group": "Imma", "property": "band gap", "method": {"name": "HSE06, without phonons or spin–orbit coupling", "program": "dft", "known_error": "In our tests on 44 magnetic insulators of 3d metals, HSE06 missed the measured gap, mostly an edge of absorption, by 0.7 eV on average, and was usually too wide."}, "notes": ["Excitations within a partly filled d shell can absorb light far below this gap.", "Coordinates of k are in the reciprocal axes of the conventional cell.", "The remaining notes are on the crystal's structure and ground state.", "r²SCAN+U can choose the wrong magnetic order, or give one to a crystal that really has none."], "values": {"band_gap_eV": 3.75, "gap_type": "direct", "valence_top_at": "zone-boundary point k = (0, 0, 1)", "conduction_bottom_at": "zone-boundary point k = (0, 0, 1)", "least_direct_gap_eV": 3.75, "sizes_of_the_largest_moments_within_atomic_spheres_μB": {"V": 1.53}}, "structure": {"cell": {"a": 7.136, "b": 7.386, "c": 10.259}, "sites": [["K", "4e", 0, 0.25, 0.5866], ["Mg", "4c", 0.25, 0.25, 0.25], ["V", "4a", 0, 0, 0], ["F", "4e", 0, 0.25, 0.3215], ["F", "4e", 0, 0.25, 0.928], ["F", "16j", 0.1941, 0.0556, 0.1218]], "relaxed_in": "r²SCAN+U (U = 1 eV on V)", "starting_structure": "a calculated one from the Alexandria database"}, "ground_state": {"method": "r²SCAN+U", "program": "dft", "energy_above_hull_meV_per_atom": 31, "band_gap_eV": 1.92, "magnetic_order": "antiferromagnetic"}, "notes_on_the_results": {"notes": ["The valence bands are as high at Γ, to within 0.01 eV."]}, "run_times": {"this_property": ["HSE06 single point with band energies (18 atoms, 3×3×3 k-mesh, bands at 5 k-points, spin-polarised): 34 s on 16 vCPUs (AMD EPYC)."]}}